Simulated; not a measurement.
{"property": "capture of carriers at a defect's level", "host": "bixbyite Y₂O₃", "formula": "Y2O3", "space_group": "Ia-3", "defect": "an interstitial O", "symbol": "O_i", "level": "(0/-1)", "method": "Every value is calculated by DFT, and not measured, in our plane-wave PAW DFT code. Each is under its method's name: the screened hybrid HSE06; DD-r²SCAN, which is r²SCAN with a share of 1/ε∞ = 0.267 of unscreened exact exchange; the middle-range hybrid HISS; or plain r²SCAN, whose gap is too narrow. The cell has 160 sites, on r²SCAN's lattice, with one mean-value k-point and smooth cutoffs centred on 510 eV (HSE06 and HISS) and 540 eV (DD-r²SCAN and r²SCAN). Each charge's start came from a search of many sites, shapes and spins in r²SCAN and HSE06, on an earlier build. HSE06 relaxed those starts. To find two states that a downhill path joins, one charge's structure is then given the other charge and relaxed. Each method relaxed both states at those spins, and followed each along the line through the minima, with closed shells kept unpolarised. Lower electronic states were searched for at both minima's structures, and not at the other points. The points take a looser SCF tolerance than the default, which moved a test's energy by under 0.2 meV. Where the carrier leaves its orbital on the defect, the difference of the two curves is extended as a straight line. Levels have Kumagai and Oba's correction (Phys. Rev. B 89, 195205), and count from that method's own band edges. The ions beyond the cell are added, as a second vibration that a point charge displaces, to the relaxation energies, Huang–Rhys factors, light, barriers and cross-sections. Cross-sections follow Alkauskas, Yan and Van de Walle (Phys. Rev. B 90, 075202), on each method's anharmonic curves. All take HSE06's electron–phonon coupling with the bands within 26 meV of the edge, uncorrected for the cell's charge, and a point charge's Sommerfeld factor at HSE06's harmonic mean mass. That analysis is by our own code. There is no spin–orbit coupling, dispersion term, vibrational entropy or narrowing of the gap by vibrations.", "lab_check": {"result": "This kind missed most of the marks that were set before it was compared with measurements. Only its levels passed. The figures are HSE06's, mostly for Si, Ge and GaN, and no gate oxide or silicon nitride was checked.", "levels": "Passed in HSE06 and DD-r²SCAN, and missed in the other two. 55 of 57 were found, and missed by 0.13 eV on average (10% of the gap), and by up to 0.67. DD-r²SCAN's missed by 0.13, HISS's by 0.18 and r²SCAN's by 0.28. Differences within a host missed by 0.14 eV, which is 90% of their mean size, though those over 0.2 eV had the right sign in 93% of pairs. The only three in oxides (Ga₂O₃ and ZnO) were all about 0.4 eV too shallow (34 to 71% of their depth). HSE06's gaps of GaN and AlN are 8% too narrow, and the other hybrids' 5 to 16% too wide. Oxides' gaps may be further off.", "relaxation_energies": "Missed. 20 were too large by 0.17 eV on average (53% of the measured mean), as an offset and not a factor, and the other hybrids' were larger still. In GaN about 0.07 eV of that comes from how the measured ones are defined. Changes within a host were good to 28%, and those over 0.1 eV had the right sign in 96% of pairs. Ten phonon energies were 37% too low, largely as they leave out the ions beyond the cell.", "light": "Missed. All 16 energies were too low, by 0.45 eV on average (17%; DD-r²SCAN's missed by 12% and HISS's by 11%) and by up to 1.3 in ZnO, though changes over 0.2 eV within a host all had the right sign. Ten widths in GaN were within 11% on average, but their order was unreliable.", "cross_sections": "Missed badly. 30 of 44 got a value. The 16 that release under three times their relaxation energy were off by a median factor of 10, and by up to 10⁵. The other 14 were off by a median factor of about 6,000, and by up to 10¹⁰ or more, nearly all too low, as were all 7 at attractive centres.", "barriers": "Missed. The cross-sections' own had a value for only 11, which missed by 0.02 eV on average, or as much as their size. Of the 16 classical barriers on the curves, 8 were under 0.1 eV, and the rest were 0.12 to 2.3 eV. So a high barrier or a small cross-section here doesn't show that the real capture is slow."}, "known_error": "A random sample, of 69 levels of 25 defects, was repeated in HSE06 in a cell about twice as large, at one k-point. In gaps over 2 eV the levels moved by 0.3% of the gap on average, the relaxation energies by 1.5% of their mean and the barriers by 5% of theirs. In narrower gaps those were 1.3%, 7% and 27%, the last mostly in a few cases. Cross-sections typically moved under twofold, but at worst by over 10⁵ (in Ge). By the later, fuller set of those repeats, about one in nine distances between the minima, and one in seven Huang–Rhys factors, moved by 10% or more. Searching 26 crossings in all coordinates changed their barriers by about 20% of their mean, and lowered 5 by over 0.1 eV. In a small cell, VASP's HSE06 repeated 172 sums of the two relaxation energies to 0.3% of their mean in the wider gaps, and to 0.5% in the narrower. In one more it ended in another electronic state, and was 55% higher. A barrier that rests on an extended curve is rough. Searching 61 defects again, with three times the random moves, found a lower state at 7 of their 183 stable charges (4%).", "definitions": "Q is the mass-weighted distance along the straight line from the higher charge's minimum (x = 0) to the lower's (x = 1). A charge's relaxation energy is its energy at the other's structure above its own minimum. Its phonon energy is from the cell's curvature along Q about that minimum, and its Huang–Rhys factor counts the phonons in its relaxation. A barrier on the curves is the least classical energy at which the two states meet, with the carrier at its band's edge. Tunnelling or a crossing off the line can make a real activation energy far lower, and a repulsive centre's field adds to it. Marcus's is (released − λ)²/4λ, for the mean relaxation energy λ, where the two are within twofold. A capture is inverted if it releases more than the final charge's relaxation energy. Light's energies are vertical ones, between the level and that band's edge. They're given where they lie in the gap and both charges keep the carrier on the defect, and don't show that it glows. A width is at half height, for a Gaussian. It takes one vibration along the line for all those in the cell, and so is narrower than they would give wherever soft and stiff ones both take part. A cross-section is for direct capture by many phonons alone, into one final structure, and is the coefficient over √(3kT/m), with the density-of-states mass. It leaves out capture through excited or hydrogen-like states, other vibrations, Auger capture and light, so a real one can be far larger. The carrier is taken to be in its band, though many oxides trap holes by themselves. A host's atom between the sites, with an empty site beside it, has sometimes just swung aside by about 1 Å, with its bonds whole. A small v is a vacancy.", "notes_with_values_in_HSE06_unless_they_name_another_method": ["In this host HSE06 traps a hole with no defect, about 0.13 eV from its band's edge. So a defect binds one only by as much as its level is deeper than that.", "Some of these results are doubtful; see the notes after them."], "band_gap_eV": {"HSE06": 5.66, "DD-r²SCAN": 6.82, "HISS": 6.42, "r²SCAN": 4.67}, "level_above_valence_band_eV": {"HSE06": 2.36, "DD-r²SCAN": 2.87, "HISS": 2.92, "r²SCAN": 1.31}, "distance_between_the_minima_u½Å": {"HSE06": 5.58, "DD-r²SCAN": 5.74, "HISS": 5.77, "r²SCAN": 5.75}, "longest_move_of_an_atom_Å": {"HSE06": 1.08, "DD-r²SCAN": 1.15, "HISS": 1.15, "r²SCAN": 1.12}, "part_of_each_relaxation_energy_from_ions_beyond_the_cell_eV": 0.29, "states": [{"charge": 0, "net_spin_μB": 0, "structure_in_HSE06": "One O lies between the sites, with 1 O at 1.45 Å and 3 Y at 2.18 to 2.90 Å.", "relaxation_is_a_rough_one_from_an_extended_curve_in": "r²SCAN", "relaxation_energy_eV": {"HSE06": 2.84, "DD-r²SCAN": 3.22, "HISS": 3.6, "r²SCAN": 1.79}, "phonon_energy_meV": {"HSE06": 44, "DD-r²SCAN": 45, "HISS": 50, "r²SCAN": 38}, "Huang_Rhys_factor": {"HSE06": 62.0, "DD-r²SCAN": 69.0, "HISS": 71.0, "r²SCAN": 43.0}}, {"charge": -1, "net_spin_μB": 1, "structure_in_HSE06": "One O lies between the sites, with 4 Y at 2.26 to 2.46 Å and 6 O at 2.29 to 2.71 Å.", "relaxation_is_a_rough_one_from_an_extended_curve_in": "HSE06, DD-r²SCAN, HISS and r²SCAN", "relaxation_energy_eV": {"HSE06": 4.56, "DD-r²SCAN": 4.92, "HISS": 5.08, "r²SCAN": 4.24}, "phonon_energy_meV": {"HSE06": 32, "DD-r²SCAN": 33, "HISS": 32, "r²SCAN": 33}, "Huang_Rhys_factor": {"HSE06": 140.0, "DD-r²SCAN": 150.0, "HISS": 150.0, "r²SCAN": 120.0}}], "electron_capture": {"reaction": "O_i(0) + e⁻ → O_i(-1)", "centre": "neutral", "energy_released_eV": {"HSE06": 3.3, "DD-r²SCAN": 3.95, "HISS": 3.5, "r²SCAN": 3.36}, "barrier_on_the_curves_eV": {"DD-r²SCAN": 0.06, "r²SCAN": 0.06}, "Marcus's_barrier_eV": {"HSE06": 0.01, "DD-r²SCAN": 0.0, "HISS": 0.04}, "no_cross_section": "No usable electron–phonon coupling was obtained."}, "hole_capture": {"reaction": "O_i(-1) + h⁺ → O_i(0)", "centre": "attractive", "energy_released_eV": {"HSE06": 2.36, "DD-r²SCAN": 2.87, "HISS": 2.92, "r²SCAN": 1.31}, "barrier_on_the_curves_eV": {"HSE06": 0.09, "DD-r²SCAN": 0.05}, "Marcus's_barrier_eV": {"HSE06": 0.12, "DD-r²SCAN": 0.09, "HISS": 0.12}, "no_cross_section": "No usable electron–phonon coupling was obtained."}, "agreement_between_methods": {"the_level_lies": {"in the gap's lower half": "HSE06, DD-r²SCAN, HISS and r²SCAN"}, "the_lower_barrier_on_the_curves_is": {"neither, within 0.05 eV or both too high": "HSE06, DD-r²SCAN and HISS", "the electron's": "r²SCAN"}, "the_electron's_capture_is": {"not inverted": "HSE06, DD-r²SCAN, HISS and r²SCAN"}, "the_hole's_capture_is": {"not inverted": "HSE06, DD-r²SCAN, HISS and r²SCAN"}, "range_of_λ_among_the_hybrids_as_percent_of_its_mean": 16}, "atoms_in_HSE06": {"orbital_that_takes_the_carrier": "By Löwdin's projections at x = 0.44 and one k-point, which can make like atoms differ, it has 46% on O1 (mostly p) and 37% on O2 (mostly p), and 0% on the half of the atoms that is furthest from the defect.", "bonds_and_near_distances_that_change_most_Å_from_0_to_-1": ["Y5–O1 3.469 → 2.362", "Y3–O1 2.900 → 3.960", "O2–O1 1.453 → 2.288", "Y4–O1 3.092 → 2.457", "Y2–O2 2.589 → 2.340", "Y2–O9 2.234 → 2.357"], "columns": "atom | place at x = 0, in Å from the defect's middle | move to x = 1, in Å | moments at x = 0 and 1, in μB | Bader charges likewise", "nearest_atoms": ["O1 | 0.00 0.00 0.00 | 1.02 0.27 0.20 | 0.00 0.62 | -0.73 -1.00", "O2 | -1.23 0.30 0.71 | 0.01 0.03 -0.09 | 0.00 0.25 | -0.86 -1.32", "Y1 | 0.08 -1.41 1.67 | 0.03 0.12 -0.12 | 0.00 0.00 | 2.22 2.25", "Y2 | -0.30 1.83 -1.16 | 0.03 -0.15 0.13 | 0.00 0.00 | 2.24 2.25", "O3 | 1.29 0.74 -2.31 | -0.03 0.01 -0.10 | 0.00 0.01 | -1.47 -1.47", "O4 | 1.70 -2.21 0.23 | 0.00 -0.08 -0.03 | 0.00 0.01 | -1.47 -1.46", "O5 | -1.64 0.28 -2.32 | 0.04 -0.05 0.01 | 0.00 0.00 | -1.49 -1.49", "O6 | -1.27 -2.58 0.14 | 0.03 0.04 -0.03 | 0.00 0.00 | -1.49 -1.49", "Y3 | -2.63 -0.97 -0.73 | 0.00 0.03 0.03 | 0.00 0.01 | 2.24 2.23", "O7 | 1.16 0.29 2.70 | -0.04 0.00 0.14 | 0.00 0.00 | -1.48 -1.47", "Y4 | 2.60 -0.92 -1.39 | -0.07 0.04 0.03 | 0.00 0.02 | 2.25 2.25", "Y5 | 2.60 1.68 1.57 | -0.12 -0.07 -0.07 | 0.00 0.01 | 2.25 2.25", "Y6 | -2.71 1.79 1.62 | 0.05 -0.05 -0.01 | 0.00 0.01 | 2.24 2.24", "O8 | 3.68 0.23 0.21 | 0.05 -0.02 -0.01 | 0.00 0.04 | -1.49 -1.46", "O9 | -1.19 3.15 -2.73 | 0.03 -0.04 0.05 | 0.00 0.00 | -1.49 -1.49"]}, "curves_in_HSE06": {"columns": "x | Q in u½Å | the cell's energy in eV above its own minimum, of O_i(0) | of O_i(-1). Brackets mark a point that the curve leaves out, as one charge's electrons are changing their state there or before it, and a dash one that wasn't obtained.", "points": ["-0.58 | -3.22 | 2.518 | (6.091)", "-0.41 | -2.30 | 1.376 | (4.963)", "-0.27 | -1.52 | 0.606 | (4.203)", "-0.14 | -0.81 | 0.166 | (3.770)", "0.00 | 0.00 | 0.000 | (3.610)", "0.11 | 0.62 | 0.086 | 3.335", "0.22 | 1.24 | 0.317 | 2.479", "0.33 | 1.86 | 0.647 | 1.739", "0.44 | 2.48 | 1.030 | 1.156", "0.56 | 3.10 | 1.426 | 0.716", "0.67 | 3.72 | 1.797 | 0.396", "0.78 | 4.34 | 2.113 | 0.176", "0.89 | 4.96 | 2.360 | 0.045", "1.00 | 5.58 | 2.546 | 0.000", "1.20 | 6.69 | 2.847 | 0.161", "1.37 | 7.67 | (3.377) | 0.657", "1.52 | 8.47 | – | 1.496", "1.64 | 9.13 | – | 2.675"]}, "host_crystal": {"primitive_cell_Å": ["5.3045 5.3045 5.3045", "5.3045 -5.3045 -5.3045", "-5.3045 5.3045 -5.3045"], "supercell_matrix": [[-1, 1, 0], [0, -1, 1], [1, 2, 1]], "nearest_image_Å": 15, "means_over_directions_in_r²SCAN": {"optical_permittivity": 3.75, "static_permittivity": 12.8, "mean_longitudinal_optical_phonon_meV": 74}, "masses_of_one_band_and_valley_in_HSE06": {"electron": {"density_of_states": 0.52, "harmonic_mean": 0.52}, "hole": {"density_of_states": 2.9, "harmonic_mean": 2.5}}}, "notes_on_the_results": {"notes_with_values_in_HSE06_unless_they_name_another_method": ["This O_i(0) lies 0.09 eV above the lowest that was found at that charge, and so is metastable. The level between the two charges' lowest states is at 2.45 eV from the valence band's edge.", "At the other charge's structure O_i(0) has a lower electronic state than the one whose values are given: by 0.50 eV in HSE06 (net spin 2 μB), 0.80 eV in DD-r²SCAN (net spin 2 μB) and 0.80 eV in HISS (net spin 2 μB).", "O_i(-1) is never the lowest charge (a negative U), by at least 0.40 eV: 0 and -2 are equal at 2.05 eV from the valence band's edge.", "In HSE06, DD-r²SCAN, HISS and r²SCAN an atom moves by over 0.6 Å, so one straight vibration describes the change only roughly."]}, "run_times": ["HSE06 relaxation and search for lower electronic states in our DFT code, 4 runs (161 atoms): 30 to 38 s each on one H100.", "HSE06 in our DFT code: both charges' relaxations, the points of both curves, and the searches for lower electronic states (161 atoms): 373 s on one H100.", "HSE06 relaxation of the perfect supercell, and band edges in the primitive cell, in our DFT code (160 atoms): 20 s on one H200.", "DD-r²SCAN in our DFT code: both charges' relaxations, the points of both curves, and the searches for lower electronic states (161 atoms): 634 s on one H100.", "DD-r²SCAN relaxation of the perfect supercell, and band edges in the primitive cell, in our DFT code (160 atoms): 20 s on one H200.", "HISS in our DFT code: both charges' relaxations, the points of both curves, and the searches for lower electronic states (161 atoms): 513 s on one H100.", "HISS relaxation of the perfect supercell, and band edges in the primitive cell, in our DFT code (160 atoms): 37 s on one H200.", "r²SCAN in our DFT code: both charges' relaxations, the points of both curves, and the searches for lower electronic states (161 atoms): 2,050 s on 32 vCPUs (AMD EPYC 9755).", "r²SCAN relaxation of the perfect supercell, and band edges in the primitive cell, in our DFT code (160 atoms): 18 s on 32 vCPUs (AMD EPYC)."]}